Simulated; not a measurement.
{"material": "amorphous InGaZnO₄", "defect": "Ag in place of In", "method": "These results are calculated by density functional theory, in the hybrid HSE06 unless a key names another functional. The film is modelled by 6 periodic cells, with no surface, which were chosen from 8 for a low energy and a wide gap. First the learned potential PET-MAD-S 1.6 quenched them from the melt at about 60 K/ps, with springs to keep hot anions from pairing. r²SCAN then aged each by keeping whichever of over 100 local disturbances lowered it, and r²SCAN+rVV10 relaxed it to zero stress. Plain r²SCAN then relaxed its atoms once more. Each site is a random In atom of a cell. The film only relaxes about the defect, and isn't melted or annealed with it, so an impurity that was there during growth may be bonded otherwise. Our plane-wave PAW DFT code relaxed each charge at fixed volume and spin, first in r²SCAN (500 eV) from distorted starts and from the neighbouring charges' structures, and then in HSE06 (450 eV) from the best of those, at the k-point (¼, ¼, ¼), with Γ too for the band edges. Spin–orbit coupling and zero-point motion are left out. Charged cells have Kumagai and Oba's correction, and vertical levels that of Gake et al., both in our own code, with the film's dielectric constants from perturbation theory in r²SCAN, at Γ in one to three of its cells.", "known_error": "In our tests, mostly on vacancies, H and main-group guests in oxides and nitrides, a site's thermodynamic level in HSE06 moved by 0.05 eV in VASP at the same structures (root mean square), by 0.2 in a cell four times as large, and by 0.2 with 60% more starts, which moved a mean of six sites by 0.1. Most hardly moved, and a few by 1 eV or more. Those starts moved HSE06's vertical levels by 0.4 eV, and formation energies in both HSE06 and r²SCAN by 0.2, apart from two sites in Si₃N₄. Where we compared them, HSE06's gaps of such cells lay from about 1.5 eV under measured ones (SiO₂ and AlN) to about 1 over (Nb₂O₅), so whether a level near an edge is in a real film's gap isn't settled.", "check_against_measurements": "In HSE06, eleven vertical levels in amorphous oxides were 0.9 eV from measured absorption, photoemission and detrapping energies (root mean square), which misses our bar of 0.6, though an absorption also has the attraction that these leave out. The error in a change was 1.2 eV, against 2.1 for predicting none. HSE06's thermodynamic levels in two silicate glasses failed against redox potentials in melts: under 80% of pairs were in order, and changes were worse than predicting none. A melt compensates each charge and these cells don't, and the errors follow the defect's charge, by about 1 eV for each unit.", "definitions": "A level is the Fermi level at which two relaxed charges are equal in energy, whatever barrier lies between them. A vertical level keeps the atoms of its first charge, and has no attraction between electron and hole. Each method's edges are its own highest filled and lowest empty levels of the same cell with nothing added. They can be tail states, and they and the film's own traps can lie on the miscoordinated atoms that a fast quench leaves. U is the level at which a charge gains an electron less that at which it loses one. It is given only at sites where every carrier is on or beside the defect, and the spin on the Ag changes in both steps with no bond between anions made or broken, so its mean needn't be the difference of the mean levels. A carrier counts as spread if under about half of it lies in a sphere of 15 atoms' volume. So small a cell can't hold a shallow, hydrogen-like state. A state with no unpaired electron is spin-restricted. Each method has its own state of each charge, which is the lowest that it found, except that one with a spread carrier has to be 0.7 eV lower to count, and one with a carrier trapped elsewhere 0.5 eV. Charges that weren't tried can be lower, as the film itself can trap further carriers. A bond is any contact within 0.45 Å of the covalent radii's sum that no third atom bridges at over 80°. Formation energies have the Fermi level at the method's own valence edge, and exchange atoms with fcc Ag and tetragonal In. They leave out what the glass itself gained, where undoing the defect shows a gain. If the Ag held all the change, its formal valence would be the charge plus 3. An atom's spin or share is that in its Voronoi cell.", "charges_tried": ["+1", "0", "−1", "−2"], "site": "6 of 6", "place_angstrom": [7.03, 9.74, 2.78], "bonds_of_the_In_that_was_there_in_r2scan": "O at 2.03, O at 2.04, O at 2.09, O at 2.20, O at 2.51 Å", "the_host_cells_atoms_by_number_of_bonds_in_r2scan": {"Ga": {"4": 10, "5": 4, "6": 1}, "In": {"5": 8, "6": 7}, "O": {"3": 29, "4": 31}, "Zn": {"3": 1, "4": 10, "5": 4}}, "structure_before_relaxing_made_from_the_r2scan_host": {"lattice_angstrom": [[10.852, 0.009, 0.116], [0.005, 11.096, 0.023], [0.115, 0.02, 10.898]], "positions_angstrom": {"Ga1": [1.98, 8.16, 0.97], "Ga2": [5.51, 4.21, 3.62], "Ga3": [10.78, 1.68, 2.45], "Ga4": [3.16, 4.22, 8.77], "Ga5": [2.85, 0.72, 4.8], "Ga6": [7.01, 8.14, 6.9], "Ga7": [9.15, 3.21, 10.74], "Ga8": [-0.01, 5.17, 2.72], "Ga9": [3.76, 7.09, 9.47], "Ga10": [5.55, 5.18, 7.57], "Ga11": [4.86, 7.73, 2.02], "Ga12": [4.9, 6.99, 5.09], "Ga13": [1.64, 10.48, 9.37], "Ga14": [3.97, 1.52, 7.95], "Ga15": [0.06, 2.41, 5.04], "In16": [0.74, 5.44, 10.12], "In17": [9.33, 0.13, 10.84], "In18": [3.83, 9.48, 6.91], "In19": [6.89, 8.58, 10.39], "In20": [1.81, 6.89, 6.87], "In21": [9.7, 8.4, 8.48], "In22": [9.42, 7.43, 0.89], "In23": [0.25, 2.29, 8.01], "In24": [10.63, 9.72, 3.07], "In25": [8.84, 0.07, 5.67], "In26": [7.78, 1.88, 2.81], "In27": [2.65, 11.22, 1.82], "In28": [6.36, 1.34, 10.68], "In29": [6.59, 5.05, 0.94], "O30": [7.24, 0.03, 4.24], "O31": [2.4, 2.44, 8.46], "O32": [6.36, 2.83, 1.26], "O33": [9.89, 6.07, 4.13], "O34": [5.69, 9.21, 1.35], "O35": [6.45, 10.56, 9.72], "O36": [4.61, 5.48, 9.2], "O37": [4.25, 0.77, 0.54], "O38": [7.52, 0.29, 1.38], "O39": [4.84, 8.38, 10.06], "O40": [3.23, 7.75, 5.34], "O41": [2.32, 6.85, 10.66], "O42": [8.4, 1.73, 9.76], "O43": [2.53, 4.11, 10.57], "O44": [-0.14, 0.96, 6.41], "O45": [4.26, 1.05, 6.19], "O46": [8.71, 8.5, 2.8], "O47": [10.74, 3.49, 9.83], "O48": [7.59, 7.55, 8.59], "O49": [2.96, 8.03, 8.11], "O50": [9.97, 6.67, 9.68], "O51": [7.92, 4.44, 10.33], "O52": [2.38, 10.36, 5.8], "O53": [7.41, 1.24, 6.77], "O54": [4.79, 6.08, 1.21], "O55": [9.07, 9.21, 10.45], "O56": [1.63, 5.49, 5.31], "O57": [1.62, 2.02, 1.53], "O58": [10.26, 9.62, 5.09], "O59": [10.41, 0.04, 1.59], "O60": [4.02, 0.57, 3.37], "O61": [1.85, 5.41, 2.53], "O62": [0.33, 8.14, 1.71], "O63": [2.05, 2.44, 4.96], "O64": [2.31, 9.88, 11.06], "O65": [9.35, 2.55, 1.52], "O66": [4.03, 3.65, 2.54], "O67": [5.84, 9.59, 6.77], "O68": [3.09, 8.12, 2.42], "O69": [3.36, 10.88, 8.65], "O70": [6.24, 2.58, 4.07], "O71": [5.53, 6.85, 6.8], "O72": [7.85, 7.39, 5.49], "O73": [10.42, 3.55, 6.54], "O74": [10.58, 7.14, 6.85], "O75": [5.79, 7.75, 3.66], "O76": [4.19, 3.95, 7.16], "O77": [1.3, 11.23, 3.43], "O78": [8.48, 9.68, 7.24], "O79": [10.24, 5.44, 1.14], "O80": [9.61, 1.44, 4.08], "O81": [7.25, 4.56, 7.67], "O82": [7.41, 6.98, 0.69], "O83": [0.5, 0.83, 9.68], "O84": [4.46, 5.23, 4.71], "O85": [0.61, 9.52, 8.22], "O86": [7.01, 5.08, 3.0], "O87": [1.76, 5.32, 8.25], "O88": [5.48, 2.07, 8.86], "O89": [0.21, 3.41, 3.37], "Zn90": [6.93, 10.81, 7.91], "Zn91": [4.45, 10.25, 10.31], "Zn92": [3.23, 5.01, 1.14], "Zn93": [7.74, 6.73, 3.68], "Zn94": [10.51, 5.32, 5.87], "Zn95": [1.59, 2.38, 10.54], "Zn96": [7.19, 2.69, 8.01], "Zn97": [9.67, 7.8, 5.23], "Zn98": [2.2, 3.36, 3.05], "Zn99": [2.99, 4.13, 5.66], "Zn100": [5.96, 1.13, 5.34], "Zn101": [0.63, 10.22, 6.4], "Zn102": [4.82, 1.91, 2.2], "Zn103": [8.26, 5.74, 8.96], "Zn104": [2.43, 6.71, 3.83], "Ag105": [7.03, 9.74, 2.78]}}, "gap_in_hse06_ev": 2.77, "gap_in_r2scan_ev": 1.54, "levels": [{"charges": "+1/0", "above_valence_edge_in_hse06_ev": 0.6, "below_conduction_edge_in_hse06_ev": 2.17, "above_valence_edge_in_r2scan_ev": -0.02, "notes_on_hse06": ["Here a carrier lies mainly on the film's atoms beyond the defect's first neighbours at charge +1, in a trap that the film has anyway or that the defect made."]}, {"charges": "0/−1", "above_valence_edge_in_hse06_ev": 1.41, "below_conduction_edge_in_hse06_ev": 1.36, "above_valence_edge_in_r2scan_ev": 0.68}, {"charges": "−1/−2", "above_valence_edge_in_hse06_ev": 1.71, "below_conduction_edge_in_hse06_ev": 1.06, "above_valence_edge_in_r2scan_ev": 1.0}], "vertical_levels": [{"from_charge": "0", "to_charge": "−1", "above_valence_edge_in_hse06_ev": 3.23, "below_conduction_edge_in_hse06_ev": -0.46, "notes_on_hse06": ["Here it lies within the conduction band."]}, {"from_charge": "−1", "to_charge": "0", "above_valence_edge_in_hse06_ev": -0.07, "below_conduction_edge_in_hse06_ev": 2.84, "notes_on_hse06": ["Here it lies within the valence band."]}, {"from_charge": "−1", "to_charge": "−2", "above_valence_edge_in_hse06_ev": 2.81, "below_conduction_edge_in_hse06_ev": -0.05, "notes_on_hse06": ["Here it lies within the conduction band."]}, {"from_charge": "−2", "to_charge": "−1", "above_valence_edge_in_hse06_ev": 0.81, "below_conduction_edge_in_hse06_ev": 1.96}], "u_by_charge_in_hse06_ev": {"−1": 0.31}, "gained_by_the_glass_itself_in_hse06_ev": 0.77, "gained_by_the_glass_itself_in_r2scan_ev": 0.44, "states_in_hse06": [{"charge": "+1", "unpaired_electrons": 1, "carriers": "some trapped elsewhere in the film", "lowest_of_the_charges_tried_at_fermi_levels": "below 0.60 eV", "formation_energy_in_r2scan_ev": 4.82, "correction_included_in_hse06_ev": 0.12, "bonds_of_the_added_Ag": "O at 1.90, O at 2.00, O at 2.06, O at 2.11 Å", "atoms_with_most_spin": [{"atom": "O32", "spin": 0.71, "from_the_added_atom_angstrom": 4.8, "bonds": "In at 2.14, In at 2.17, Zn at 2.23 Å"}, {"atom": "O66", "spin": 0.17, "from_the_added_atom_angstrom": 5.4, "bonds": "Ga at 1.92, Zn at 1.96, Zn at 1.97, Zn at 2.25 Å"}], "other_minima": [{"uncorrected_energy_over_this_in_hse06_ev": 0.13, "unpaired_electrons": 1}, {"uncorrected_energy_over_this_in_hse06_ev": 0.28, "unpaired_electrons": 1}], "unpaired_electrons_tried_in_either_method": [1, 3], "starts": {"HSE06": 5, "r²SCAN": 36}, "largest_force_ev_per_angstrom": 0.051, "relaxed_positions_of_atoms_that_moved_over_0.15_angstrom": {"Ga1": [1.82, 8.31, 0.86], "Ga4": [3.24, 4.29, 8.89], "Ga5": [3.14, 0.82, 4.95], "Ga8": [0.03, 5.02, 2.71], "Ga9": [3.76, 7.13, 9.68], "Ga10": [5.54, 5.35, 7.61], "Ga11": [4.75, 8.03, 1.96], "Ga12": [4.57, 6.89, 5.03], "Ga13": [1.59, 10.39, 9.1], "Ga15": [0.2, 2.36, 5.13], "In16": [0.7, 5.31, 10.22], "In17": [9.54, 0.05, 10.62], "In18": [3.86, 9.33, 6.87], "In20": [1.72, 6.89, 7.12], "In23": [0.36, 2.3, 8.14], "In24": [10.31, 9.72, 3.0], "In25": [9.03, 0.07, 5.81], "In26": [8.03, 1.81, 3.01], "In27": [2.66, 10.99, 1.89], "In29": [6.43, 5.25, 0.87], "O30": [7.5, 0.05, 4.29], "O31": [2.52, 2.42, 8.63], "O32": [5.86, 3.18, 0.88], "O33": [10.52, 6.17, 4.23], "O34": [6.08, 9.17, 1.33], "O36": [4.69, 5.6, 9.29], "O37": [3.98, 0.82, 0.36], "O38": [6.58, 0.75, 1.83], "O39": [4.76, 8.45, 10.37], "O40": [2.91, 7.65, 5.37], "O42": [8.32, 1.62, 10.1], "O43": [2.68, 4.11, 10.69], "O44": [0.1, 0.9, 6.47], "O45": [4.46, 1.28, 6.18], "O46": [8.45, 8.47, 2.77], "O47": [10.59, 3.5, 9.83], "O49": [3.08, 7.98, 8.2], "O51": [7.81, 4.33, 10.42], "O52": [2.58, 10.37, 5.69], "O53": [7.54, 1.29, 6.84], "O54": [4.7, 6.32, 1.27], "O56": [1.71, 5.28, 5.73], "O59": [9.61, 0.18, 1.76], "O62": [0.18, 8.26, 1.61], "O64": [2.09, 9.93, 10.82], "O65": [9.35, 2.74, 1.72], "O66": [4.17, 3.57, 2.52], "O68": [3.09, 8.83, 2.09], "O69": [3.34, 10.87, 8.46], "O71": [5.4, 6.95, 6.69], "O73": [10.45, 3.43, 6.63], "O74": [10.51, 7.01, 6.9], "O75": [5.41, 7.78, 3.69], "O76": [4.25, 4.01, 7.33], "O77": [0.99, 11.11, 3.11], "O80": [9.73, 1.45, 4.25], "O82": [7.46, 6.91, 0.3], "O83": [0.38, 0.64, 9.46], "O84": [4.52, 5.07, 4.8], "O85": [0.71, 9.28, 7.95], "O86": [6.94, 5.25, 2.91], "O87": [1.79, 5.32, 8.46], "Zn91": [4.3, 10.3, 10.15], "Zn92": [3.22, 5.16, 1.24], "Zn93": [7.29, 7.05, 3.62], "Zn94": [10.58, 5.21, 6.05], "Zn95": [2.67, 2.18, 10.74], "Zn96": [7.11, 2.83, 7.92], "Zn98": [2.29, 3.23, 2.99], "Zn99": [3.12, 4.01, 5.77], "Zn100": [6.2, 1.18, 5.38], "Zn101": [0.79, 10.14, 6.15], "Zn102": [5.01, 1.8, 2.41], "Zn103": [8.22, 5.76, 9.15], "Zn104": [1.82, 6.48, 4.19], "Ag105": [7.03, 10.04, 2.72]}}, {"charge": "0", "unpaired_electrons": 0, "carriers": "on or beside the defect", "lowest_of_the_charges_tried_at_fermi_levels": "above 0.60 eV and below 1.41 eV", "formation_energy_in_r2scan_ev": 4.8, "bonds_of_the_added_Ag": "O at 1.95, O at 1.97, O at 1.97, O at 2.03 Å", "other_minima": [{"uncorrected_energy_over_this_in_hse06_ev": 0.32, "unpaired_electrons": 0}, {"uncorrected_energy_over_this_in_hse06_ev": 1.07, "unpaired_electrons": 2}], "unpaired_electrons_tried_in_either_method": [0, 2], "starts": {"HSE06": 3, "r²SCAN": 36}, "largest_force_ev_per_angstrom": 0.015, "relaxed_positions_of_atoms_that_moved_over_0.15_angstrom": {"Ga1": [1.81, 8.41, 0.83], "Ga4": [3.78, 4.28, 9.36], "Ga5": [2.88, 1.01, 5.12], "Ga6": [7.01, 8.33, 6.87], "Ga7": [9.55, 3.72, 11.24], "Ga8": [0.11, 4.97, 2.87], "Ga9": [3.9, 7.46, 9.62], "Ga10": [5.65, 5.44, 7.64], "Ga11": [4.68, 8.29, 1.91], "Ga12": [4.7, 7.16, 5.11], "Ga13": [1.49, 10.48, 9.18], "Ga15": [-0.04, 2.31, 5.22], "In16": [1.0, 5.44, 9.98], "In17": [9.17, 0.0, 10.6], "In18": [3.79, 9.66, 6.9], "In20": [1.79, 6.97, 7.06], "In22": [9.49, 7.24, 0.74], "In23": [-0.66, 2.1, 8.16], "In24": [10.27, 9.6, 2.81], "In25": [8.74, 0.0, 5.57], "In26": [7.83, 1.25, 2.67], "In28": [6.81, 2.44, 10.08], "In29": [6.16, 5.26, 0.68], "O31": [2.72, 2.66, 8.76], "O32": [5.08, 3.69, -0.3], "O33": [9.87, 5.74, 4.28], "O34": [6.36, 9.04, 1.65], "O35": [7.09, 10.56, 9.96], "O36": [4.96, 5.97, 9.35], "O37": [3.94, 0.76, 0.5], "O38": [6.6, 1.94, 1.24], "O39": [4.9, 8.79, 10.41], "O40": [2.93, 7.59, 5.41], "O41": [2.38, 7.06, 10.64], "O42": [8.6, 1.64, 9.46], "O43": [2.55, 4.33, 10.83], "O44": [-0.36, 0.83, 6.47], "O45": [4.33, 1.18, 6.27], "O46": [8.8, 7.9, 2.75], "O49": [3.14, 8.13, 8.11], "O50": [10.12, 6.5, 9.66], "O51": [7.94, 4.22, 10.52], "O52": [2.41, 10.41, 5.6], "O53": [7.54, 1.35, 6.71], "O54": [4.63, 6.54, 1.36], "O55": [9.33, 9.02, 10.38], "O56": [1.51, 5.18, 5.82], "O57": [1.48, 2.02, 1.33], "O58": [10.17, 9.53, 4.9], "O59": [9.0, -0.25, 1.73], "O60": [3.33, 1.27, 3.4], "O61": [1.79, 5.59, 2.69], "O62": [0.27, 8.01, 1.67], "O63": [1.78, 2.36, 5.75], "O64": [1.68, 10.04, 10.93], "O65": [9.4, 2.35, 1.53], "O66": [4.2, 3.76, 2.47], "O67": [5.81, 9.75, 7.01], "O68": [3.05, 9.05, 2.03], "O69": [3.16, 10.94, 8.5], "O70": [6.52, 3.09, 4.74], "O71": [5.6, 7.01, 6.69], "O72": [7.67, 7.66, 5.13], "O73": [9.82, 3.42, 6.55], "O75": [5.12, 8.41, 3.85], "O76": [4.46, 4.05, 7.54], "O77": [0.76, 11.13, 2.86], "O79": [10.17, 5.17, 1.3], "O81": [7.34, 4.71, 7.68], "O82": [7.54, 6.73, 0.19], "O83": [0.29, 0.77, 9.51], "O84": [4.46, 5.42, 4.62], "O85": [0.66, 9.35, 7.95], "O86": [6.82, 5.06, 2.69], "O87": [2.23, 5.37, 8.35], "O88": [5.54, 1.27, 8.9], "O89": [0.52, 3.24, 3.5], "Zn90": [6.95, 11.1, 8.05], "Zn91": [5.03, 10.79, 10.24], "Zn92": [3.17, 5.33, 1.38], "Zn93": [8.14, 6.05, 3.52], "Zn94": [10.44, 5.19, 6.15], "Zn95": [1.59, 2.39, 10.36], "Zn96": [7.64, 3.29, 6.41], "Zn98": [2.44, 2.95, 2.86], "Zn99": [2.54, 3.88, 6.87], "Zn101": [0.61, 10.2, 6.16], "Zn102": [4.7, 2.29, 1.29], "Zn103": [8.25, 5.72, 9.16], "Zn104": [2.53, 5.89, 4.37], "Ag105": [7.04, 8.49, 3.39]}}, {"charge": "−1", "unpaired_electrons": 1, "carriers": "on or beside the defect", "lowest_of_the_charges_tried_at_fermi_levels": "above 1.41 eV and below 1.71 eV", "formation_energy_in_r2scan_ev": 5.48, "correction_included_in_hse06_ev": 0.03, "bonds_of_the_added_Ag": "O at 1.98, O at 2.06, O at 2.27 Å", "atoms_with_most_spin": [{"atom": "Ag105", "spin": 0.44}, {"atom": "O34", "spin": 0.25, "from_the_added_atom_angstrom": 2.0, "bonds": "Ga at 1.84, Ag at 1.98, In at 2.19 Å"}, {"atom": "O46", "spin": 0.19, "from_the_added_atom_angstrom": 2.3, "bonds": "Zn at 2.02, In at 2.20, In at 2.23, Ag at 2.27 Å"}], "other_minima": [{"uncorrected_energy_over_this_in_hse06_ev": 0.15, "unpaired_electrons": 1}, {"uncorrected_energy_over_this_in_hse06_ev": 0.31, "unpaired_electrons": 1}], "unpaired_electrons_tried_in_either_method": [1], "starts": {"HSE06": 3, "r²SCAN": 26}, "largest_force_ev_per_angstrom": 0.018, "relaxed_positions_of_atoms_that_moved_over_0.15_angstrom": {"Ga1": [1.77, 8.31, 0.9], "Ga3": [10.69, 1.48, 2.45], "Ga4": [3.75, 4.22, 9.35], "Ga5": [2.93, 0.89, 5.13], "Ga6": [7.04, 8.29, 6.79], "Ga7": [9.54, 3.8, 11.24], "Ga8": [0.07, 4.97, 2.82], "Ga9": [3.84, 7.38, 9.55], "Ga10": [5.63, 5.39, 7.61], "Ga11": [4.66, 8.04, 2.04], "Ga12": [4.7, 7.02, 5.1], "Ga13": [1.49, 10.44, 9.23], "Ga14": [3.98, 1.45, 8.09], "Ga15": [0.05, 2.32, 5.19], "In16": [0.97, 5.44, 9.98], "In17": [9.19, -0.04, 10.59], "In18": [3.86, 9.57, 7.06], "In19": [6.98, 8.52, 10.2], "In22": [9.39, 7.26, 0.78], "In23": [-0.6, 2.07, 8.17], "In24": [10.2, 9.6, 2.85], "In26": [7.83, 1.89, 2.96], "In27": [2.52, 11.03, 1.82], "In28": [6.82, 2.36, 10.13], "In29": [6.14, 5.23, 0.63], "O30": [7.22, 0.19, 4.18], "O31": [2.72, 2.59, 8.76], "O32": [5.06, 3.6, -0.28], "O33": [9.92, 5.82, 4.21], "O34": [5.92, 9.08, 1.2], "O35": [7.15, 10.57, 9.99], "O36": [4.92, 5.88, 9.32], "O37": [3.94, 0.67, 0.54], "O38": [6.62, 1.86, 1.31], "O39": [4.94, 8.82, 9.76], "O40": [2.93, 7.43, 5.27], "O41": [2.31, 7.05, 10.6], "O42": [8.63, 1.64, 9.46], "O43": [2.51, 4.24, 10.81], "O44": [-0.28, 0.82, 6.47], "O45": [4.36, 1.18, 6.28], "O46": [8.47, 8.28, 2.54], "O48": [7.68, 7.51, 8.41], "O50": [10.08, 6.48, 9.63], "O51": [7.92, 4.19, 10.49], "O52": [2.51, 10.29, 5.66], "O53": [7.56, 1.36, 6.69], "O54": [4.53, 6.47, 1.13], "O55": [9.33, 9.01, 10.37], "O56": [1.51, 5.03, 5.8], "O57": [1.4, 1.88, 1.34], "O58": [10.16, 9.48, 4.94], "O59": [9.35, 0.12, 1.73], "O60": [3.39, 1.15, 3.4], "O61": [1.78, 5.6, 2.64], "O62": [0.19, 7.99, 1.72], "O63": [1.85, 2.27, 5.71], "O64": [1.7, 9.96, 10.98], "O65": [9.39, 2.73, 1.8], "O67": [5.86, 9.76, 6.85], "O68": [3.05, 8.91, 2.08], "O69": [3.13, 10.92, 8.51], "O70": [6.65, 2.97, 4.48], "O71": [5.52, 7.0, 6.73], "O72": [7.78, 7.51, 5.31], "O73": [9.86, 3.4, 6.54], "O75": [5.47, 7.83, 3.68], "O76": [4.48, 3.95, 7.54], "O77": [0.82, 11.04, 3.02], "O79": [10.27, 5.26, 1.18], "O81": [7.33, 4.69, 7.64], "O82": [7.49, 6.71, 0.12], "O83": [0.32, 0.76, 9.56], "O85": [0.61, 9.41, 7.98], "O86": [6.74, 5.22, 2.67], "O87": [2.24, 5.29, 8.35], "O88": [5.57, 1.2, 8.92], "O89": [0.56, 3.25, 3.52], "Zn90": [6.99, 11.04, 8.05], "Zn91": [5.08, 10.69, 10.35], "Zn92": [3.14, 5.17, 1.38], "Zn93": [7.33, 6.93, 3.51], "Zn94": [10.41, 5.18, 5.99], "Zn95": [1.59, 2.36, 10.39], "Zn96": [7.78, 3.26, 6.46], "Zn97": [9.66, 7.6, 5.11], "Zn98": [2.39, 2.8, 2.91], "Zn99": [2.58, 3.78, 6.86], "Zn101": [0.68, 10.15, 6.16], "Zn102": [4.7, 2.21, 1.31], "Zn103": [8.26, 5.69, 9.11], "Zn104": [2.54, 5.7, 4.33], "Ag105": [6.89, 9.91, 2.72]}}, {"charge": "−2", "unpaired_electrons": 0, "carriers": "on or beside the defect", "lowest_of_the_charges_tried_at_fermi_levels": "above 1.71 eV", "formation_energy_in_r2scan_ev": 6.49, "correction_included_in_hse06_ev": 0.31, "bonds_of_the_added_Ag": "O at 2.06, O at 2.07 Å", "unpaired_electrons_tried_in_either_method": [0, 2], "starts": {"HSE06": 1, "r²SCAN": 23}, "largest_force_ev_per_angstrom": 0.009, "relaxed_positions_of_atoms_that_moved_over_0.15_angstrom": {"Ga1": [1.81, 8.33, 0.88], "Ga3": [10.69, 1.44, 2.46], "Ga4": [3.76, 4.24, 9.36], "Ga5": [2.95, 0.87, 5.16], "Ga6": [7.05, 8.29, 6.78], "Ga7": [9.55, 3.74, 11.22], "Ga8": [0.06, 4.92, 2.82], "Ga9": [3.87, 7.39, 9.52], "Ga10": [5.63, 5.41, 7.59], "Ga11": [4.69, 8.09, 2.02], "Ga12": [4.67, 7.02, 5.09], "Ga13": [1.48, 10.44, 9.21], "Ga14": [3.99, 1.44, 8.14], "Ga15": [0.06, 2.29, 5.2], "In16": [0.98, 5.44, 10.0], "In17": [9.2, -0.06, 10.6], "In18": [3.9, 9.56, 7.12], "In19": [6.99, 8.51, 10.21], "In21": [9.73, 8.29, 8.37], "In22": [9.41, 7.23, 0.8], "In23": [-0.63, 2.04, 8.17], "In24": [10.17, 9.54, 2.83], "In26": [7.83, 1.88, 2.99], "In27": [2.53, 11.04, 1.84], "In28": [6.81, 2.36, 10.14], "In29": [6.16, 5.23, 0.65], "O30": [7.2, 0.27, 4.26], "O31": [2.74, 2.6, 8.79], "O32": [5.07, 3.62, -0.28], "O33": [9.94, 5.77, 4.22], "O34": [5.84, 9.16, 1.1], "O35": [7.18, 10.57, 9.99], "O36": [4.93, 5.89, 9.31], "O37": [3.95, 0.69, 0.54], "O38": [6.62, 1.96, 1.33], "O39": [4.98, 8.84, 9.59], "O40": [2.9, 7.4, 5.25], "O41": [2.36, 7.05, 10.59], "O42": [8.66, 1.68, 9.57], "O43": [2.52, 4.25, 10.82], "O44": [-0.28, 0.8, 6.48], "O45": [4.37, 1.22, 6.31], "O46": [8.59, 8.12, 2.54], "O48": [7.68, 7.51, 8.4], "O50": [10.09, 6.47, 9.63], "O51": [7.93, 4.19, 10.49], "O52": [2.55, 10.27, 5.68], "O53": [7.61, 1.38, 6.76], "O54": [4.55, 6.49, 1.13], "O55": [9.34, 8.98, 10.37], "O56": [1.52, 4.99, 5.82], "O57": [1.4, 1.87, 1.35], "O58": [10.16, 9.46, 4.95], "O59": [9.36, 0.1, 1.73], "O60": [3.37, 1.16, 3.42], "O61": [1.79, 5.52, 2.65], "O62": [0.25, 7.98, 1.68], "O63": [1.85, 2.25, 5.75], "O64": [1.75, 9.97, 10.95], "O65": [9.4, 2.73, 1.82], "O67": [5.88, 9.78, 6.81], "O68": [3.06, 8.92, 2.09], "O69": [3.09, 10.93, 8.48], "O70": [6.69, 3.02, 4.53], "O71": [5.49, 7.03, 6.72], "O72": [7.77, 7.48, 5.32], "O73": [9.87, 3.38, 6.55], "O75": [5.46, 7.81, 3.67], "O76": [4.48, 3.97, 7.55], "O77": [0.81, 10.99, 3.0], "O79": [10.29, 5.21, 1.17], "O81": [7.33, 4.7, 7.63], "O82": [7.49, 6.7, 0.1], "O83": [0.31, 0.74, 9.55], "O85": [0.61, 9.4, 7.97], "O86": [6.75, 5.23, 2.68], "O87": [2.24, 5.28, 8.36], "O88": [5.6, 1.21, 8.92], "O89": [0.57, 3.21, 3.54], "Zn90": [6.96, 11.04, 8.06], "Zn91": [5.17, 10.58, 10.57], "Zn92": [3.17, 5.2, 1.38], "Zn93": [7.32, 7.0, 3.48], "Zn94": [10.42, 5.15, 6.01], "Zn95": [1.59, 2.36, 10.39], "Zn96": [7.78, 3.28, 6.43], "Zn97": [9.65, 7.56, 5.06], "Zn98": [2.39, 2.81, 2.91], "Zn99": [2.59, 3.75, 6.88], "Zn100": [6.06, 1.26, 5.49], "Zn101": [0.7, 10.12, 6.13], "Zn102": [4.7, 2.23, 1.32], "Zn103": [8.26, 5.7, 9.12], "Zn104": [2.54, 5.64, 4.34], "Ag105": [6.71, 10.12, 2.72]}}]}